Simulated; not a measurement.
{"material": "amorphous SiO₂/largely crystalline HfO₂ with an oxide layer of 75% Zr and 25% Ta", "family": "dipole layers between amorphous silica and largely crystalline hafnia", "design": {"dopant": "Zr", "codopant": "Ta", "share": 25}, "added_cations_1e14_per_cm2": {"Ta": 1.81, "Zr": 5.44}, "method": "Learned potentials made this structure. NEP89 quenched the two films, and PET-MAD relaxed them, and then, with every mass set to 25 u, melted the middle of the stack at 5000 K, held it at 3200 K for 4.5 ps, cooled it to 1400 K in 9 ps and then to 100 K, and relaxed it. r²SCAN at 500 eV (PAW, Γ point, dipole correction) then relaxed it for up to 12 steps, towards 0.12 eV/Å. Atoms tagged 0 stayed where the potentials put them, and those tagged 2 moved as one body. The undoped stacks' and crystalline oxides' values were calculated beforehand in the DFT code, with the same PAW files. A threshold shift is the vacuum step of a blank, which is the same stack with a layer of HfO₂, less this stack's.", "check_against_measurements": "This method missed its check: for six elements, differences between mean shifts were 0.32 V off, where 0.25 was allowed and predicting no change gives 0.44. That supports a large change's direction, and not its size. The other quantities are unchecked. No measured shift was compared for Zr.", "limits": "There is no silicon channel, gate metal or fixed charge, and the layer was put at the interface by hand. The potentials have no explicit long-range electrostatics. PET-MAD's energies favour large dipoles more than r²SCAN's do, so it probably exaggerates differences between layers. The slab's free faces can set its gap. The melt's height is fixed by an assumed volume for each oxide, which the added thickness mostly repeats.", "note": "This is one small glass. Its step scatters from glass to glass by 0.6 to 1.2 V, depending on the layer, so only the mean of many is a prediction. A state's shares are as the DFT code divides it among the atoms, and another division would give other shares.", "zero_of_the_shifts": "The blank only adds HfO₂ to HfO₂, which should shift nothing, yet its vacuum step lies 0.26 ± 0.05 V from that of the stack with no layer, for an unknown cause. So the zero of these shifts is unsure by about that much, and those from the blank were mostly more negative than the measured ones. This layer's mean shift is negative from the blank and positive from the stack with no layer, so the calculation doesn't show which way it moves a threshold.", "threshold_shift_of_all_cells_V": {"mean": -0.126, "standard_error": 0.059, "cells": 127, "mean_from_the_stack_with_no_layer": 0.139}, "r2SCAN": {"vacuum_step_hafnia_less_silica_eV": -0.559, "slab_gap_eV": 4.365, "highest_filled_state_shares": {"O": 0.96, "Si": 0.01, "Hf": 0.01, "Zr": 0.01, "Ta": 0.0}, "lowest_empty_state_shares": {"O": 0.37, "Si": 0.01, "Hf": 0.2, "Zr": 0.37, "Ta": 0.06}, "threshold_shift_V": -0.238, "largest_force_left_eV_per_angstrom": 0.447, "dopants": {"Ta": {"effective_coordination_number": 4.72, "oxygen_bond_angstrom": 1.928, "share_of_its_oxygens_on_Si": 0.09, "share_of_its_oxygens_on_Hf": 0.64}, "Zr": {"effective_coordination_number": 4.78, "oxygen_bond_angstrom": 2.051, "share_of_its_oxygens_on_Si": 0.38, "share_of_its_oxygens_on_Hf": 0.55}}, "Si_O_Si_bridges": 42, "oxygens_on_one_Si": 12, "O_O_bonds": 0}, "structure_from_the_learned_potentials": {"cell_angstrom": [10.5, 10.5, 29.0], "elements": "O Si O O Si O O O Si O O O Si Si O O Si O O Si Si Si O O O O O O O Si Si O O Si O Si Si O Si O O O O O O O Si O O Si O Si O Si O Si O O O Si O O O Si O O Si Si O O O O O O Hf O O Hf O Hf O Hf O O Hf O O O O O O Hf O O Hf Hf O O Hf O Hf O O O O O O Hf Hf Hf O Hf O Hf Hf O Hf O O O O Hf O O O Hf Hf O O Hf O O O Hf O O Hf O O O Hf O O O O O Zr Zr Zr Zr O O Zr O O O O Zr O Ta O O O O O O Ta O O", "tags": "1110100111100111100000000110110111001101000010001111101001101001000010112221222212112121221121211111221121111122211211221122122112221211122212211111111111111111111111111", "positions_angstrom": [[1.948, 8.387, 8.775], [0.332, 10.147, 10.912], [5.946, 6.158, 9.037], [5.727, 4.44, 7.192], [3.904, 7.197, 13.126], [9.86, 3.636, 5.793], [4.069, 10.345, 7.531], [7.39, 8.0, 10.352], [1.88, 1.492, 15.604], [6.891, 3.87, 9.578], [5.291, 3.518, 15.107], [3.89, 1.062, 5.189], [5.192, 7.603, 5.977], [5.95, 1.105, 11.024], [8.744, 5.417, 13.422], [3.166, 5.9, 9.083], [1.768, 6.77, 9.012], [2.062, 2.992, 5.541], [9.553, 6.292, 5.951], [6.739, 4.906, 8.35], [4.602, 10.347, 5.986], [10.162, 10.208, 6.419], [0.714, 2.523, 7.729], [4.682, 3.587, 5.105], [3.867, 2.398, 7.447], [6.23, 10.053, 11.391], [0.516, 1.656, 16.497], [0.279, 1.008, 5.621], [8.967, 2.382, 9.04], [8.473, 8.627, 9.291], [3.622, 2.554, 5.828], [0.982, 6.422, 10.361], [4.95, 1.712, 12.144], [6.531, 8.47, 11.694], [6.201, 0.14, 6.154], [4.479, 6.776, 8.82], [1.286, 6.273, 11.958], [0.442, 1.123, 10.186], [4.22, 1.172, 8.473], [3.196, 0.408, 9.576], [7.399, 4.626, 5.217], [4.439, 8.884, 5.279], [8.222, 4.952, 7.664], [5.248, 6.187, 5.182], [5.498, 1.411, 9.455], [1.017, 6.368, 7.658], [5.783, 4.693, 5.6], [9.318, 7.638, 8.286], [7.038, 1.49, 13.924], [9.64, 4.316, 12.654], [2.903, 6.254, 12.221], [2.914, 9.286, 9.748], [10.365, 10.313, 12.476], [8.778, 4.847, 6.117], [3.796, 8.309, 16.39], [7.301, 9.563, 6.656], [8.658, 9.953, 5.878], [1.817, 9.442, 11.019], [0.644, 4.861, 12.434], [10.303, 7.266, 7.042], [7.463, 1.815, 11.15], [10.142, 0.188, 7.973], [4.367, 7.405, 7.347], [8.1, 3.037, 10.238], [7.586, 9.566, 8.259], [0.325, 8.695, 6.388], [10.347, 1.604, 8.74], [0.586, 2.57, 6.113], [8.988, 3.969, 11.188], [6.732, 8.081, 6.254], [9.603, 9.358, 10.204], [4.212, 8.23, 9.748], [8.762, 9.455, 21.881], [5.263, 6.732, 22.08], [1.764, 8.206, 23.466], [3.475, 8.08, 19.733], [3.505, 1.81, 23.89], [0.01, 0.37, 22.36], [5.256, 4.203, 21.884], [0.01, 5.619, 22.367], [7.534, 8.2, 12.945], [5.265, 8.205, 23.47], [3.636, 5.332, 20.213], [2.073, 3.008, 14.977], [7.011, 0.368, 22.367], [5.477, 7.828, 18.085], [7.009, 1.808, 23.895], [6.981, 0.196, 16.826], [0.013, 9.501, 23.833], [1.761, 6.732, 22.078], [8.735, 7.866, 17.906], [6.984, 1.416, 18.514], [1.76, 1.482, 22.074], [8.734, 5.331, 18.357], [8.757, 2.955, 23.471], [1.702, 9.231, 19.745], [3.6, 0.08, 20.243], [8.705, 2.424, 18.233], [8.6, 9.495, 16.409], [1.707, 0.258, 14.57], [1.757, 2.954, 23.467], [7.016, 9.502, 23.843], [1.767, 0.243, 18.451], [1.557, 7.986, 17.994], [3.513, 7.062, 23.89], [3.284, 1.293, 16.432], [3.534, 2.81, 20.003], [5.24, 4.002, 19.713], [0.083, 1.441, 18.444], [3.344, 7.051, 17.942], [0.01, 1.807, 23.891], [3.511, 5.619, 22.365], [8.762, 6.732, 22.079], [3.499, 1.393, 18.49], [1.901, 4.111, 19.832], [8.76, 1.485, 22.078], [10.499, 6.512, 18.365], [0.117, 2.868, 19.899], [3.515, 9.504, 23.841], [0.014, 7.059, 23.894], [6.939, 8.465, 15.702], [8.849, 9.162, 19.782], [5.268, 9.452, 21.885], [5.261, 1.481, 22.081], [6.872, 5.418, 20.186], [8.764, 8.206, 23.468], [7.01, 5.617, 22.368], [9.203, 10.374, 18.142], [7.017, 5.925, 15.799], [3.51, 0.368, 22.364], [7.001, 4.25, 23.844], [1.767, 9.453, 21.88], [7.099, 8.054, 19.963], [5.257, 2.956, 23.469], [6.993, 0.098, 20.064], [10.472, 0.095, 20.261], [5.245, 9.133, 19.793], [8.752, 4.204, 21.886], [7.015, 7.058, 23.895], [1.758, 4.203, 21.884], [7.077, 6.553, 18.509], [0.003, 4.25, 23.841], [3.506, 4.253, 23.842], [9.724, 8.16, 15.099], [0.523, 7.469, 12.719], [9.695, 2.903, 13.449], [0.971, 8.999, 13.934], [8.907, 1.136, 13.414], [5.165, 1.687, 14.147], [8.177, 7.024, 14.409], [5.119, 7.777, 12.167], [1.878, 5.536, 18.377], [1.697, 4.324, 16.478], [2.871, 8.278, 13.776], [4.928, 10.32, 18.123], [4.952, 10.346, 14.854], [10.473, 8.023, 19.925], [8.797, 3.893, 19.773], [5.524, 5.189, 17.862], [5.338, 9.373, 16.383], [1.935, 2.982, 18.079], [3.402, 5.499, 16.385], [6.986, 2.892, 20.041], [9.317, 0.201, 15.009], [0.203, 5.534, 16.497], [5.299, 2.456, 18.206], [5.259, 5.223, 15.76], [4.736, 6.278, 14.234], [0.051, 5.375, 20.177]]}, "structure_after_r2SCAN": {"cell_angstrom": [10.5, 10.5, 29.0], "elements": "O Si O O Si O O O Si O O O Si Si O O Si O O Si Si Si O O O O O O O Si Si O O Si O Si Si O Si O O O O O O O Si O O Si O Si O Si O Si O O O Si O O O Si O O Si Si O O O O O O Hf O O Hf O Hf O Hf O O Hf O O O O O O Hf O O Hf Hf O O Hf O Hf O O O O O O Hf Hf Hf O Hf O Hf Hf O Hf O O O O Hf O O O Hf Hf O O Hf O O O Hf O O Hf O O O Hf O O O O O Zr Zr Zr Zr O O Zr O O O O Zr O Ta O O O O O O Ta O O", "tags": "1110100111100111100000000110110111001101000010001111101001101001000010112221222212112121221121211111221121111122211211221122122112221211122212211111111111111111111111111", "positions_angstrom": [[1.965, 8.434, 8.737], [0.353, 10.183, 10.891], [5.944, 6.158, 9.029], [5.727, 4.44, 7.192], [4.143, 7.179, 12.957], [9.86, 3.636, 5.793], [4.069, 10.345, 7.531], [7.471, 7.97, 10.296], [2.417, 1.762, 15.2], [6.914, 3.891, 9.584], [5.871, 3.692, 14.902], [3.89, 1.062, 5.189], [5.192, 7.603, 5.977], [6.021, 1.149, 11.03], [8.98, 5.599, 12.997], [3.157, 5.91, 9.049], [1.786, 6.815, 8.981], [2.062, 2.992, 5.541], [9.553, 6.292, 5.951], [6.739, 4.906, 8.35], [4.602, 10.347, 5.986], [10.162, 10.208, 6.419], [0.714, 2.523, 7.729], [4.682, 3.587, 5.105], [3.867, 2.398, 7.447], [6.357, 10.093, 11.285], [1.203, 2.144, 16.213], [0.279, 1.008, 5.621], [8.916, 2.312, 8.938], [8.514, 8.651, 9.266], [3.622, 2.554, 5.828], [1.003, 6.553, 10.34], [5.066, 1.722, 12.192], [6.729, 8.546, 11.642], [6.201, 0.14, 6.154], [4.479, 6.776, 8.82], [1.433, 6.305, 11.891], [0.469, 1.158, 10.175], [4.22, 1.172, 8.473], [3.187, 0.412, 9.566], [7.399, 4.626, 5.217], [4.439, 8.884, 5.279], [8.222, 4.952, 7.664], [5.248, 6.187, 5.182], [5.487, 1.432, 9.467], [1.017, 6.368, 7.658], [5.783, 4.693, 5.6], [9.318, 7.638, 8.286], [7.237, 1.477, 13.935], [9.839, 4.384, 12.405], [3.057, 6.361, 12.035], [2.935, 9.291, 9.738], [10.456, 10.366, 12.45], [8.778, 4.847, 6.117], [4.95, 7.703, 16.066], [7.301, 9.563, 6.656], [8.658, 9.953, 5.878], [1.84, 9.445, 11.037], [0.891, 4.826, 12.244], [10.303, 7.266, 7.042], [7.522, 1.882, 11.126], [10.142, 0.188, 7.973], [4.367, 7.405, 7.347], [8.156, 3.046, 10.164], [7.586, 9.566, 8.259], [0.325, 8.695, 6.388], [10.347, 1.604, 8.74], [0.586, 2.57, 6.113], [9.22, 3.953, 10.947], [6.732, 8.081, 6.254], [9.637, 9.39, 10.185], [4.206, 8.224, 9.753], [9.575, 9.742, 21.594], [6.076, 7.02, 21.794], [2.576, 8.494, 23.179], [4.294, 8.296, 19.596], [4.318, 2.098, 23.603], [0.822, 0.657, 22.073], [6.069, 4.49, 21.597], [0.822, 5.906, 22.08], [7.837, 8.396, 12.816], [6.078, 8.493, 23.184], [4.451, 5.617, 19.791], [2.666, 3.219, 14.486], [7.824, 0.656, 22.08], [6.263, 8.058, 17.991], [7.821, 2.095, 23.608], [7.501, 0.129, 16.877], [0.826, 9.789, 23.546], [2.574, 7.019, 21.791], [9.524, 8.145, 17.715], [7.912, 1.659, 18.24], [2.572, 1.77, 21.787], [9.517, 5.618, 18.064], [9.57, 3.242, 23.184], [2.56, 9.441, 19.425], [4.381, 0.377, 19.927], [9.563, 2.774, 17.952], [9.238, 9.695, 16.263], [2.121, 0.426, 14.343], [2.57, 3.241, 23.18], [7.829, 9.789, 23.556], [2.497, 0.415, 18.063], [2.524, 8.073, 17.778], [4.325, 7.349, 23.603], [3.923, 1.636, 15.945], [4.361, 3.056, 19.682], [6.064, 4.18, 19.392], [0.872, 1.708, 18.235], [4.216, 6.932, 17.947], [0.822, 2.094, 23.604], [4.323, 5.906, 22.078], [9.574, 7.02, 21.792], [4.246, 1.6, 18.122], [2.666, 4.252, 19.578], [9.572, 1.772, 21.791], [11.309, 6.758, 18.099], [0.897, 3.114, 19.703], [4.328, 9.792, 23.555], [0.827, 7.347, 23.608], [7.709, 8.618, 15.463], [9.648, 9.432, 19.537], [6.081, 9.74, 21.598], [6.074, 1.768, 21.794], [7.716, 5.639, 19.936], [9.576, 8.493, 23.181], [7.823, 5.905, 22.082], [9.838, 10.747, 17.934], [7.573, 6.117, 15.294], [4.323, 0.656, 22.077], [7.813, 4.538, 23.558], [2.58, 9.741, 21.594], [7.926, 8.322, 19.772], [6.07, 3.244, 23.183], [7.748, 0.38, 19.802], [11.29, 0.374, 19.97], [5.997, 9.429, 19.508], [9.564, 4.492, 21.6], [7.827, 7.346, 23.609], [2.57, 4.49, 21.597], [7.876, 6.828, 18.335], [0.815, 4.538, 23.554], [4.318, 4.541, 23.555], [10.367, 8.503, 14.942], [0.657, 7.424, 12.76], [9.813, 3.058, 13.318], [1.389, 9.147, 13.674], [9.076, 1.278, 13.391], [5.348, 1.793, 14.209], [8.824, 7.238, 14.096], [5.367, 7.793, 12.072], [2.522, 5.617, 18.146], [2.276, 4.379, 16.182], [3.199, 8.3, 13.661], [5.218, 10.284, 17.689], [5.394, 10.28, 14.749], [11.307, 8.313, 19.602], [9.593, 4.204, 19.499], [6.298, 5.46, 17.666], [5.994, 9.284, 16.157], [2.667, 3.064, 17.887], [4.08, 5.286, 16.373], [7.799, 3.126, 19.73], [9.743, 0.635, 15.029], [0.966, 5.787, 16.201], [6.112, 2.531, 17.904], [5.792, 5.44, 15.45], [4.927, 6.132, 13.915], [0.789, 5.65, 19.925]]}, "run_times": ["melt and quench of 2 cells with the learned potential PET-MAD, 64 runs (169 atoms): 3,575 to 5,745 s each on 4 vCPUs (AMD EPYC).", "r²SCAN relaxation, 128 runs (169 atoms): 101 to 1,097 s each on 16 vCPUs (AMD EPYC, Intel Xeon).", "HSE06 single point, 4 runs (169 atoms): 649 to 826 s each on 16 vCPUs (AMD EPYC, Intel Xeon)."]}